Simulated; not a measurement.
{"formula": "FeMoO4", "space_group": "P2/c", "property": "electric field gradients and quadrupole couplings", "method": {"name": "r²SCAN+U (U = 2.5 eV on Fe and 2.7 eV on Mo)", "program": "dft", "known_error": "In our tests on 74 crystals, none a known magnet or with a U, 83 quadrupole couplings lay typically 10% from the measured ones, but small ones can be far off, and in four salts with nearly degenerate d orbitals Fe's Mössbauer splittings were mostly 1.6 to 3 times too large."}, "notes": ["The gradients are for atoms at rest. Vzz is the tensor's principal value of largest size. A coupling is the size of eQVzz/h, for the isotope's tabulated quadrupole moment Q (Stone, IAEA, INDC(NDS)-0833, 2021). A site's number counts its element's sites in the structure's order.", "The gradients are those of the magnetic state, whose order, uneven filling of the orbitals or slight distortion can give a site a gradient or an asymmetry that the structure's symmetry forbids. Where it makes a site's atoms differ, the largest is given. An NQR line leaves out the hyperfine field of that order, which would split it.", "The remaining notes are on the crystal's structure and ground state.", "In our tests on oxides, the gap in r²SCAN with a U missed measured ones by 0.5 eV on average, and was about as often too wide as too narrow.", "r²SCAN+U can choose the wrong magnetic order, or give one to a crystal that really has none."], "caution": "Some of these results are doubtful; see the notes after them.", "structure": {"cell": {"a": 4.75, "b": 5.691, "c": 4.95, "beta": 90.42}, "sites": [["Fe", "2e", 0, 0.1768, 0.25], ["Mo", "2f", 0.5, 0.6863, 0.25], ["O", "4g", 0.2452, 0.1237, 0.8952], ["O", "4g", 0.2872, 0.3909, 0.437]], "relaxed_in": "r²SCAN+U (U = 2.5 eV on Fe and 2.7 eV on Mo)", "starting_structure": "a calculated one from the Materials Cloud three-dimensional crystals database, as copied in the data set Massive Atomic Diversity"}, "values": {"sites": {"Fe": {"Vzz_1e21_V_per_m2": 18.2, "asymmetry": 0.04}, "Mo": {"Vzz_1e21_V_per_m2": 9.38, "asymmetry": 0.81, "isotope": "95Mo", "quadrupole_coupling_size_MHz": 4.99, "highest_NQR_line_MHz": 1.36}, "O1": {"Vzz_1e21_V_per_m2": -1.9, "asymmetry": 0.54, "Vzz_axis": "at 82° to its shortest bond (to Mo)", "isotope": "17O", "quadrupole_coupling_size_MHz": 1.18, "highest_NQR_line_MHz": 0.336}, "O2": {"Vzz_1e21_V_per_m2": -4.07, "asymmetry": 0.8, "Vzz_axis": "at 68° to its shortest bond (to Mo)", "isotope": "17O", "quadrupole_coupling_size_MHz": 2.52, "highest_NQR_line_MHz": 0.689}}}, "ground_state": {"method": "r²SCAN+U", "program": "dft", "energy_above_hull_meV_per_atom": 10, "magnetic_order": "antiferromagnetic"}, "notes_on_the_results": {"notes": ["By Löwdin's projections, O1's p orbital along the axis of Vzz holds 1.65 electrons, and the two across it 1.62 each on average; O2's p orbital along the axis of Vzz holds 1.72 electrons, and the two across it 1.63 each on average. These counts move charge from anions to cations, so they compare only between sites with like neighbours, and to about 0.03 electron. In our tests an imbalance of under 0.2 electron followed the gradient poorly.", "Where the asymmetry is near 1, Vzz's sign and axis say little.", "The remaining notes are on the crystal's structure and ground state.", "The electrons with a U may settle in several states, and this is the lowest that a search found in this cell."]}, "run_times": {"this_property": ["r²SCAN+U single point with electric field gradients (24 atoms, 150 k-points, spin-polarised): 21 s on 16 vCPUs (AMD EPYC).", "r²SCAN+U single point (24 atoms, 150 k-points, spin-polarised): 36 s on 16 vCPUs (AMD EPYC).", "Together these used 15 vCPU-minutes."]}}